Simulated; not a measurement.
{"property": "capture of carriers at a defect's level", "host": "bulk 2H-MoS₂", "formula": "MoS2", "space_group": "P6_3/mmc", "defect": "an interstitial H", "symbol": "H_i", "level": "(+1/0)", "series": ["Capture at the levels of H_i in bulk 2H-MoS₂", "Capture at the (+1/0) level of H_i in bulk 2H-MoS₂, alone and with a neighbouring defect", "Capture at the (+1/0) level of interstitials in bulk 2H-MoS₂", "Capture at the (+1/0) level of interstitial H, in several hosts"], "method": "Every value is calculated by DFT, and not measured, in our plane-wave PAW DFT code. Each is under its method's name: the screened hybrid HSE06; DD-r²SCAN, which is r²SCAN with a share of 1/ε∞ = 0.084 of unscreened exact exchange; the middle-range hybrid HISS; or plain r²SCAN, whose gap is too narrow. The cell has 120 sites, on the measured lattice (Physical Review B 65, 0921051, 2002), with one mean-value k-point and smooth cutoffs centred on 480 eV (HSE06 and HISS) and 510 eV (DD-r²SCAN and r²SCAN). Each charge's start came from a search of many sites, shapes and spins in r²SCAN and HSE06, on an earlier build. HSE06 relaxed those starts. To find two states that a downhill path joins, one charge's structure is then given the other charge and relaxed. Each method relaxed both states at those spins, and followed each along the line through the minima, with closed shells kept unpolarised. Lower electronic states were searched for at both minima's structures, and not at the other points. The points take a looser SCF tolerance than the default, which moved a test's energy by under 0.2 meV. Where the carrier leaves its orbital on the defect, the difference of the two curves is extended as a straight line. Levels have Kumagai and Oba's correction (Phys. Rev. B 89, 195205), and count from that method's own band edges. The ions beyond the cell are added, as a second vibration that a point charge displaces, to the relaxation energies, Huang–Rhys factors, light, barriers and cross-sections. Cross-sections follow Alkauskas, Yan and Van de Walle (Phys. Rev. B 90, 075202), on each method's anharmonic curves. All take HSE06's electron–phonon coupling with the bands within 26 meV of the edge, uncorrected for the cell's charge, and a point charge's Sommerfeld factor at HSE06's harmonic mean mass. That analysis is by our own code. There is no spin–orbit coupling, dispersion term, vibrational entropy or narrowing of the gap by vibrations.", "lab_check": {"result": "This kind missed most of the marks that were set before it was compared with measurements. Only its levels passed. The figures are HSE06's, mostly for Si, Ge and GaN, and no gate oxide or silicon nitride was checked.", "levels": "Passed in HSE06 and DD-r²SCAN, and missed in the other two. 55 of 57 were found, and missed by 0.13 eV on average (10% of the gap), and by up to 0.67. DD-r²SCAN's missed by 0.13, HISS's by 0.18 and r²SCAN's by 0.28. Differences within a host missed by 0.14 eV, which is 90% of their mean size, though those over 0.2 eV had the right sign in 93% of pairs. The only three in oxides (Ga₂O₃ and ZnO) were all about 0.4 eV too shallow (34 to 71% of their depth). HSE06's gaps of GaN and AlN are 8% too narrow, and the other hybrids' 5 to 16% too wide. Oxides' gaps may be further off.", "relaxation_energies": "Missed. 20 were too large by 0.17 eV on average (53% of the measured mean), as an offset and not a factor, and the other hybrids' were larger still. In GaN about 0.07 eV of that comes from how the measured ones are defined. Changes within a host were good to 28%, and those over 0.1 eV had the right sign in 96% of pairs. Ten phonon energies were 37% too low, largely as they leave out the ions beyond the cell.", "light": "Missed. All 16 energies were too low, by 0.45 eV on average (17%; DD-r²SCAN's missed by 12% and HISS's by 11%) and by up to 1.3 in ZnO, though changes over 0.2 eV within a host all had the right sign. Ten widths in GaN were within 11% on average, but their order was unreliable.", "cross_sections": "Missed badly. 30 of 44 got a value. The 16 that release under three times their relaxation energy were off by a median factor of 10, and by up to 10⁵. The other 14 were off by a median factor of about 6,000, and by up to 10¹⁰ or more, nearly all too low, as were all 7 at attractive centres.", "barriers": "Missed. The cross-sections' own had a value for only 11, which missed by 0.02 eV on average, or as much as their size. Of the 16 classical barriers on the curves, 8 were under 0.1 eV, and the rest were 0.12 to 2.3 eV. So a high barrier or a small cross-section here doesn't show that the real capture is slow."}, "known_error": "A random sample, of 69 levels of 25 defects, was repeated in HSE06 in a cell about twice as large, at one k-point. In gaps over 2 eV the levels moved by 0.3% of the gap on average, the relaxation energies by 1.5% of their mean and the barriers by 5% of theirs. In narrower gaps those were 1.3%, 7% and 27%, the last mostly in a few cases. Cross-sections typically moved under twofold, but at worst by over 10⁵ (in Ge). By the later, fuller set of those repeats, about one in nine distances between the minima, and one in seven Huang–Rhys factors, moved by 10% or more. Searching 26 crossings in all coordinates changed their barriers by about 20% of their mean, and lowered 5 by over 0.1 eV. In a small cell, VASP's HSE06 repeated 172 sums of the two relaxation energies to 0.3% of their mean in the wider gaps, and to 0.5% in the narrower. In one more it ended in another electronic state, and was 55% higher. A barrier that rests on an extended curve is rough. Searching 61 defects again, with three times the random moves, found a lower state at 7 of their 183 stable charges (4%).", "definitions": "Q is the mass-weighted distance along the straight line from the higher charge's minimum (x = 0) to the lower's (x = 1). A charge's relaxation energy is its energy at the other's structure above its own minimum. Its phonon energy is from the cell's curvature along Q about that minimum, and its Huang–Rhys factor counts the phonons in its relaxation. A barrier on the curves is the least classical energy at which the two states meet, with the carrier at its band's edge. Tunnelling or a crossing off the line can make a real activation energy far lower, and a repulsive centre's field adds to it. Marcus's is (released − λ)²/4λ, for the mean relaxation energy λ, where the two are within twofold. A capture is inverted if it releases more than the final charge's relaxation energy. Light's energies are vertical ones, between the level and that band's edge. They're given where they lie in the gap and both charges keep the carrier on the defect, and don't show that it glows. A width is at half height, for a Gaussian. It takes one vibration along the line for all those in the cell, and so is narrower than they would give wherever soft and stiff ones both take part. A cross-section is for direct capture by many phonons alone, into one final structure, and is the coefficient over √(3kT/m), with the density-of-states mass. It leaves out capture through excited or hydrogen-like states, other vibrations, Auger capture and light, so a real one can be far larger. The carrier is taken to be in its band, though many oxides trap holes by themselves. A host's atom between the sites, with an empty site beside it, has sometimes just swung aside by about 1 Å, with its bonds whole. A small v is a vacancy.", "notes_with_values_in_HSE06_unless_they_name_another_method": ["Some of these results are doubtful; see the notes after them."], "band_gap_eV": {"HSE06": 1.34, "DD-r²SCAN": 1.37, "HISS": 1.33, "r²SCAN": 0.99}, "level_above_valence_band_eV": {"HSE06": 0.91, "DD-r²SCAN": 0.85, "HISS": 0.92, "r²SCAN": 0.66}, "distance_between_the_minima_u½Å": {"HSE06": 2.21, "DD-r²SCAN": 2.17, "HISS": 2.33, "r²SCAN": 2.06}, "longest_move_of_an_atom_Å": {"HSE06": 1.1, "DD-r²SCAN": 1.1, "HISS": 1.08, "r²SCAN": 1.09}, "states": [{"charge": 1, "net_spin_μB": 0, "structure_in_HSE06": "One H lies between the sites, with 1 S at 1.36 Å.", "relaxation_energy_eV": {"HSE06": 0.72, "DD-r²SCAN": 0.65, "HISS": 0.8, "r²SCAN": 0.59}, "phonon_energy_meV": {"HSE06": 66, "DD-r²SCAN": 65, "HISS": 65, "r²SCAN": 64}, "Huang_Rhys_factor": {"HSE06": 11.0, "DD-r²SCAN": 10.0, "HISS": 12.0, "r²SCAN": 9.1}}, {"charge": 0, "net_spin_μB": 1, "structure_in_HSE06": "One H lies between the sites, with 1 S at 1.38 Å.", "relaxation_is_a_rough_one_from_an_extended_curve_in": "DD-r²SCAN and r²SCAN", "relaxation_energy_eV": {"HSE06": 0.33, "DD-r²SCAN": 0.47, "HISS": 0.22, "r²SCAN": 0.45}, "phonon_energy_meV": {"HSE06": 61, "DD-r²SCAN": 63, "HISS": 59, "r²SCAN": 62}, "Huang_Rhys_factor": {"HSE06": 5.5, "DD-r²SCAN": 7.5, "HISS": 3.8, "r²SCAN": 7.2}}], "electron_capture": {"reaction": "H_i(+1) + e⁻ → H_i(0)", "centre": "attractive", "energy_released_eV": {"HSE06": 0.43, "DD-r²SCAN": 0.52, "HISS": 0.41, "r²SCAN": 0.33}, "barrier_rests_on_an_extended_curve_in": "DD-r²SCAN and r²SCAN", "barrier_on_the_curves_eV": {"HSE06": "not found, as the level stops moving", "DD-r²SCAN": 0.01, "HISS": "not found, as the level stops moving", "r²SCAN": 0.03}, "Marcus's_barrier_eV": {"DD-r²SCAN": 0.0, "r²SCAN": 0.02}, "emitted_light_eV": {"HSE06": 0.1, "HISS": 0.18}, "absorbed_light_that_frees_the_carrier_eV": {"HSE06": 1.15, "DD-r²SCAN": 1.17, "HISS": 1.21, "r²SCAN": 0.92}, "doubts_on_the_cross_section": "An attractive centre often captures much faster through its hydrogen-like states. A value over 2.4e-14 cm² passes what s-wave scattering allows at 300 K, so it only shows that the capture is very fast.", "direct_multiphonon_cross_section_at_300_K_cm²": {"DD-r²SCAN": 6.9e-13, "r²SCAN": 3.4e-13}, "in_HSE06": {"coupling_eV_per_u½Å": 0.041, "coupling_taken_at": "H_i(0)", "Sommerfeld_factor_at_300_K": 10.0}}, "hole_capture": {"reaction": "H_i(0) + h⁺ → H_i(+1)", "centre": "neutral", "energy_released_eV": {"HSE06": 0.91, "DD-r²SCAN": 0.85, "HISS": 0.92, "r²SCAN": 0.66}, "barrier_on_the_curves_eV": {"HSE06": 0.1, "DD-r²SCAN": 0.12, "HISS": 0.04, "r²SCAN": 0.01}, "Marcus's_barrier_eV": {"DD-r²SCAN": 0.04, "r²SCAN": 0.01}, "emitted_light_eV": {"HSE06": 0.18, "DD-r²SCAN": 0.19, "HISS": 0.12, "r²SCAN": 0.07}, "absorbed_light_that_frees_the_carrier_eV": {"HSE06": 1.24, "HISS": 1.14}, "doubts_on_the_cross_section": "In HISS the curves cross close to the minimum at which the coupling was taken, where a coupling that is linear in the move vanishes, so the cross-section may be off tenfold or more, mostly by being too small.", "direct_multiphonon_cross_section_at_300_K_cm²": {"HSE06": 5.5e-15, "DD-r²SCAN": 5.2e-15, "HISS": 6e-15}, "its_range_among_the_hybrids_in_decades": 0.1, "in_HSE06": {"coupling_eV_per_u½Å": 0.2, "coupling_taken_at": "H_i(0)", "Sommerfeld_factor_at_300_K": 1.0, "coefficient_at_300_K_cm³_per_s": 7.7e-08, "cross_section_cm²": {"150 K": 6.7e-15, "450 K": 5.4e-15}, "its_activation_energy_near_300_K_eV": 0.0}}, "agreement_between_methods": {"the_level_lies": {"in the gap's upper half": "HSE06, DD-r²SCAN, HISS and r²SCAN"}, "the_lower_barrier_on_the_curves_is": {"the electron's": "DD-r²SCAN", "neither, within 0.05 eV or both too high": "r²SCAN"}, "the_electron's_capture_is": {"inverted": "HSE06, DD-r²SCAN and HISS", "not inverted": "r²SCAN"}, "the_hole's_capture_is": {"inverted": "HSE06, DD-r²SCAN, HISS and r²SCAN"}, "range_of_λ_among_the_hybrids_as_percent_of_its_mean": 10}, "atoms_in_HSE06": {"orbital_that_takes_the_carrier": "By Löwdin's projections at x = 0.5 and one k-point, which can make like atoms differ, it has 40% on Mo2 (mostly d), 11% on S1 (mostly p), 5% on Mo1 (mostly d) and 5% on Mo3 (mostly d), and 7% on the half of the atoms that is furthest from the defect.", "bonds_and_near_distances_that_change_most_Å_from_+1_to_0": ["Mo2–S1 2.362 → 2.653", "Mo1–S1 2.362 → 2.418", "S1–Mo3 2.363 → 2.419", "Mo2–S5 2.405 → 2.368", "S1–H1 1.359 → 1.381", "Mo2–S6 2.382 → 2.367"], "columns": "atom | place at x = 0, in Å from the defect's middle | move to x = 1, in Å | moments at x = 0 and 1, in μB | Bader charges likewise", "nearest_atoms": ["H1 | 0.00 0.00 0.00 | 0.94 0.55 0.16 | 0.00 0.07 | 0.14 0.05", "S1 | 0.00 0.00 1.36 | 0.10 0.06 -0.22 | 0.00 0.12 | -0.48 -0.46", "S2 | 1.58 -0.91 -1.84 | 0.00 0.00 -0.01 | 0.00 0.01 | -0.69 -0.68", "S3 | -1.59 -0.91 -1.84 | 0.01 0.00 0.00 | 0.00 0.00 | -0.69 -0.66", "S4 | -0.01 1.84 -1.84 | 0.00 0.00 -0.01 | 0.00 0.01 | -0.69 -0.68", "Mo1 | 1.63 -0.94 2.79 | -0.03 0.03 -0.02 | 0.00 0.03 | 1.30 1.28", "Mo2 | -1.63 -0.94 2.79 | -0.01 0.00 0.09 | 0.00 0.64 | 1.30 1.26", "Mo3 | 0.00 1.89 2.79 | 0.01 -0.04 -0.02 | 0.00 0.03 | 1.30 1.28", "S5 | 0.00 0.00 4.29 | 0.00 0.00 0.01 | 0.00 0.00 | -0.64 -0.69", "S6 | -3.18 0.00 4.33 | -0.02 0.02 0.03 | 0.00 0.01 | -0.64 -0.66"]}, "curves_in_HSE06": {"columns": "x | Q in u½Å | the cell's energy in eV above its own minimum, of H_i(+1) | of H_i(0). Brackets mark a point that the curve leaves out, as one charge's electrons are changing their state there or before it, and a dash one that wasn't obtained.", "points": ["-0.99 | -2.19 | 2.064 | –", "-0.72 | -1.59 | 1.309 | –", "-0.45 | -1.00 | 0.582 | –", "-0.24 | -0.54 | 0.172 | (0.463)", "0.00 | 0.00 | 0.000 | 0.332", "0.10 | 0.22 | 0.025 | 0.342", "0.20 | 0.44 | 0.090 | 0.363", "0.30 | 0.66 | 0.178 | 0.371", "0.40 | 0.88 | 0.272 | 0.354", "0.50 | 1.10 | 0.359 | 0.309", "0.60 | 1.32 | 0.433 | 0.239", "0.70 | 1.54 | 0.496 | 0.158", "0.80 | 1.77 | 0.557 | 0.079", "0.90 | 1.99 | 0.628 | 0.022", "1.00 | 2.21 | 0.721 | 0.000", "1.26 | 2.78 | 1.106 | 0.164", "1.50 | 3.30 | 1.610 | 0.565", "1.77 | 3.90 | 2.194 | 1.142", "2.04 | 4.50 | (2.629) | 1.668"]}, "host_crystal": {"primitive_cell_Å": ["3.1690 0.0000 0.0000", "-1.5845 2.7444 0.0000", "0.0000 0.0000 12.3240"], "supercell_matrix": [[4, 0, 0], [0, -1, -1], [3, 5, 0]], "nearest_image_Å": 12.7, "means_over_directions_in_r²SCAN": {"optical_permittivity": 11.87, "static_permittivity": 12.0, "mean_longitudinal_optical_phonon_meV": 49}, "masses_of_one_band_and_valley_in_HSE06": {"electron": {"density_of_states": 1.8, "harmonic_mean": 0.58}, "hole": {"density_of_states": 0.68, "harmonic_mean": 0.67}}}, "notes_on_the_results": {"notes_with_values_in_HSE06_unless_they_name_another_method": ["In HSE06 and HISS the level stops moving along the line before it reaches the conduction band. An excited state, which an extended curve may follow, or other motions could still take it there, so this doesn't show that electrons are captured slowly.", "In HSE06, DD-r²SCAN and r²SCAN an atom moves by over 0.6 Å, so one straight vibration describes the change only roughly.", "In HISS a curve has a hump between the minima, so the straight line is a poor path, and its barriers, phonon energies and cross-sections may be far off."]}, "run_times": ["HSE06 relaxation and search for lower electronic states in our DFT code, 3 runs (121 atoms): 29 to 51 s each on one H100.", "HSE06 in our DFT code: both charges' relaxations, the points of both curves, and the searches for lower electronic states (121 atoms): 389 s on one H100.", "HSE06 relaxation of the perfect supercell, and band edges in the primitive cell, in our DFT code (120 atoms): 22 s on one H100.", "HSE06 electron–phonon couplings with the band edges in our DFT code (121 atoms): 91 s on one H100.", "DD-r²SCAN in our DFT code: both charges' relaxations, the points of both curves, and the searches for lower electronic states (121 atoms): 263 s on one H100.", "DD-r²SCAN relaxation of the perfect supercell, and band edges in the primitive cell, in our DFT code (120 atoms): 14 s on one H100.", "HISS in our DFT code: both charges' relaxations, the points of both curves, and the searches for lower electronic states (121 atoms): 375 s on one H100.", "HISS relaxation of the perfect supercell, and band edges in the primitive cell, in our DFT code (120 atoms): 25 s on one H100.", "r²SCAN in our DFT code: both charges' relaxations, the points of both curves, and the searches for lower electronic states (121 atoms): 1,058 s on 32 vCPUs (Intel Xeon).", "r²SCAN relaxation of the perfect supercell, and band edges in the primitive cell, in our DFT code (120 atoms): 51 s on 32 vCPUs (Intel Xeon)."]}